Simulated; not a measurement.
{"formula": "Pb2ZrTiO6", "space_group": "R3m", "property": "a dopant's or impurity's charge states, levels and formation energy", "of": {"defect": "Se on O's site", "site": ["O", "9b", 0.1667, 0.8333, 0.2936]}, "series": ["Guests on O's site in Pb2ZrTiO6 (R3m)", "Se on O's site in different crystals"], "results": {"r²SCAN": {"method": {"name": "r²SCAN supercell at one k-point, searched from several starting structures in PBEsol, corrected for its size, and set against HSE06's band edges, with the energies of the states that are stable or nearly so from a larger supercell of 130 atoms", "program": "VASP 6.6.1 for the supercells and the alignment of the band edges, and our DFT code for the host's permittivities, gap in HSE06 and competing phases, with our own scripts for the search, the relaxations and the size correction", "known_error": "As it's run here, against 16 measured levels of s and p elements on a site (12 in Si or Ge), this method was 0.09 eV off on average, or 7% of the gap (34% at worst), where guessing mid-gap is 31% off. That passed our mark. It gave no value for 2 more. The tests of the method as it's run here weren't blind: the calculation, and our rules for which values count, were refined after results on those cases had been seen, though nothing was fitted to them. Formation energies were checked only for 8 interstitial 3d metals in Si, and were 0.43 eV (16%) from measured ones on average, and mostly too low.", "formation_energies": "They are VASP's, all lowered by 0.14 eV, which is our DFT code's difference from it on single points at a charge of 0, each with its own elements. That is because VASP's PAW files here are lighter. At a charge of +6 the shifted energy still lies about 0.12 eV above our DFT code's."}, "values": {"host_band_gap_in_HSE06_eV": 3.88, "stable_charges": [6, 0], "further_charges_may_be_stable": true, "transition_levels": [{"charges": "+6/0", "above_valence_band_eV": 1.28, "below_conduction_band_eV": 2.59}], "formation_energy_with_fermi_level_at_valence_band_top_eV": {"+6": -4.39, "+5": -2.88, "+4": -1.48, "+3": -0.09, "+2": 1.05, "+1": 2.31, "0": 3.31}, "formation_energy_with_fermi_level_in_mid_gap_eV": 3.31, "growth_for_these_energies": {"favours_the_defect": "most", "chemical_potentials_from_elements_at_0_K_eV": {"Se": -0.32, "O": -1.47}, "in_equilibrium_with": ["the phases into which the crystal would decompose, in its place", "solid PbSe from the Materials Project", "solid PbO from the Materials Project"]}, "capture_of_a_carrier": {"charge_before": 6, "captures": "electron", "zero_phonon_line_eV": 2.37, "relaxation_energy_eV": 0.48, "mean_phonon_energy_meV": 50, "huang_rhys_factor": 9.5, "classical_barrier_to_nonradiative_capture_eV": 1.86, "emission_peak_if_radiative_eV": 1.89, "emission_width_at_300_K_eV": 0.42}}, "bader_charges": {"method": "Bader's partition of r²SCAN's density in our DFT code, on VASP's structures and spins, in units of e. They are usually much smaller than formal charges.", "by_the_cell's_charge": {"+6": {"guest": 1.4, "atom_that_it_replaces": -1.29, "nearest_neighbours": [{"element": "O", "count": 3, "mean_charge": -1.18, "in_the_perfect_crystal": -1.3}]}, "0": {"guest": -0.99, "atom_that_it_replaces": -1.29, "nearest_neighbours": [{"element": "Zr", "count": 1, "mean_charge": 2.55, "in_the_perfect_crystal": 2.64}, {"element": "Ti", "count": 1, "mean_charge": 2.27, "in_the_perfect_crystal": 2.35}]}}}, "second_code": {"method": "Our DFT code repeated the stable states in r²SCAN as single points on VASP's structures and spins, with its own PAW files and its own energies of the elements. It then searched each for a lower electronic state, with the spin free and the atoms held. The structures, the band edges, any change in a larger supercell and any hydrogen-like estimate are taken from the first calculation, so those aren't checked.", "levels_above_valence_band": {"(+6/0)": {"VASP_eV": 1.28, "dft_eV": 1.3, "difference_as_percent_of_the_gap": 0.5}}, "formation_energy_from_the_elements_in_mid_gap": {"VASP_eV": 4.6, "dft_eV": 4.46, "difference_as_percent": -3.0}, "search_by_charge": {"+6": "It found no state more than 0.05 eV lower.", "0": "It found no state more than 0.05 eV lower."}}, "g0w0": {"method": "Our DFT code ran G₀W₀ from r²SCAN, without spin–orbit coupling, on the host's own cell, with a k-mesh of 4×4×4, and on the defect's closed shells, with the supercell's 60 sites and one k-point. A closed shell's quasiparticle gives the level with the atoms held, and our own code corrects that for the cell's size, taking its charge as a point. VASP's energy of the relaxation that follows is added where an electron leaves, and subtracted where one arrives. A level that takes several electrons at once is the mean of its steps. These levels weren't converged in the cell's size or checked against measurements, and a d or f level can depend strongly on the functional from which G₀W₀ starts.", "host's_gap_eV": 4.11, "levels": {"(+6/0)": {"r²SCAN's_level_as_percent_of_HSE06's_gap": 33, "G₀W₀'s_level_above_its_valence_band_eV": 1.31, "as_percent_of_its_gap": 32, "steps": [{"from_charge": 6, "to_charge": 5, "G₀W₀'s_level_with_the_atoms_held_eV": 2.03, "r²SCAN's_relaxation_energy_eV": 0.48, "change_in_a_larger_supercell_eV": -0.02}, {"from_charge": 4, "to_charge": 5, "G₀W₀'s_level_with_the_atoms_held_eV": -0.01, "r²SCAN's_relaxation_energy_eV": 1.11, "change_in_a_larger_supercell_eV": 0.28}, {"from_charge": 4, "to_charge": 3, "G₀W₀'s_level_with_the_atoms_held_eV": 2.0, "r²SCAN's_relaxation_energy_eV": 0.53, "change_in_a_larger_supercell_eV": -0.04}, {"from_charge": 2, "to_charge": 3, "G₀W₀'s_level_with_the_atoms_held_eV": 0.24, "r²SCAN's_relaxation_energy_eV": 0.74, "change_in_a_larger_supercell_eV": 0.15}, {"from_charge": 2, "to_charge": 1, "G₀W₀'s_level_with_the_atoms_held_eV": 2.56, "r²SCAN's_relaxation_energy_eV": 0.95, "change_in_a_larger_supercell_eV": -0.23}, {"from_charge": 0, "to_charge": 1, "G₀W₀'s_level_with_the_atoms_held_eV": 0.49, "r²SCAN's_relaxation_energy_eV": 0.57, "change_in_a_larger_supercell_eV": -0.1}]}}}}, "HSE06": {"method": {"name": "HSE06 supercell at one k-point, with the atoms relaxed from where r²SCAN left them after a search in PBEsol, and also from where the other hybrid did, and corrected for its size, with r²SCAN's changes of energy in a larger supercell of 130 atoms", "program": "Our DFT code, after the semilocal runs in VASP 6.6.1, with our own scripts for the search, the relaxations and the size correction", "known_error": "As it's run here, against 18 measured levels of s and p elements on a site (13 in Si or Ge), this method was 0.08 eV off on average, or 9% of the gap (36% at worst), and mostly too high, where guessing mid-gap is 32% off. That passed our mark. The tests of the method as it's run here weren't blind: the calculation, and our rules for which values count, were refined after results on those cases had been seen, though nothing was fitted to them."}, "values": {"host_band_gap_eV": 3.92, "stable_charges": [6, 0], "further_charges_may_be_stable": true, "transition_levels": [{"charges": "+6/0", "above_valence_band_eV": 1.32, "below_conduction_band_eV": 2.6}]}}, "DD-RSH-CAM": {"method": {"name": "DD-RSH-CAM supercell at one k-point, with the atoms relaxed from where r²SCAN left them after a search in PBEsol, and also from where the other hybrid did, and corrected for its size, with r²SCAN's changes of energy in a larger supercell of 130 atoms", "program": "Our DFT code, after the semilocal runs in VASP 6.6.1, with our own scripts for the search, the relaxations and the size correction", "known_error": "As it's run here, against 16 measured levels of s and p elements on a site (13 in Si or Ge), this method was 0.10 eV off on average, or 10% of the gap (42% at worst), and mostly too high, where guessing mid-gap is 31% off. That passed our mark. It gave no value for 2 more. The tests of the method as it's run here weren't blind: the calculation, and our rules for which values count, were refined after results on those cases had been seen, though nothing was fitted to them."}, "values": {"host_band_gap_eV": 4.42, "stable_charges": [6, 0], "further_charges_may_be_stable": true, "transition_levels": [{"charges": "+6/0", "above_valence_band_eV": 1.59, "below_conduction_band_eV": 2.82}]}}}, "agreement": "The functionals r²SCAN, HSE06 and DD-RSH-CAM agree that this defect can turn positive (a donor level), and that it is stable at a charge of +6 and 0. A level counts here however deep it is, and needn't dope the crystal. Further charges may be stable in each. The one level that can be compared is (+6/0): r²SCAN, HSE06 and DD-RSH-CAM put it 33%, 34% and 36% of the way up their gaps, and differ by 3% of the gap. These results aren't independent: the hybrids start from r²SCAN's structures and spins, or from each other's, and try no other charge, and r²SCAN takes HSE06's band edges.", "formation_energy_from_the_elements_in_mid_gap": {"about": "The guest comes from its element at 0 K, and any atom that it replaces returns to its own, so no compound limits their chemical potentials. The Fermi level is in the middle of HSE06's gap, and each method has its own lowest charge there. The elements have r²SCAN's structures and magnetic orders in each method, but for weak moments and moves worth under 0.05 eV, and any change that r²SCAN found in a larger supercell is added in each. Unless it's noted otherwise, the r²SCAN and rev-vdW-DF2 values are VASP's, shifted by our DFT code's difference from it on single points in r²SCAN. The HSE06 value comes from the same code and supercells as its levels, with no dispersion forces. The rev-vdW-DF2 value comes from single points in VASP on r²SCAN's structures and spins, at each charge within 0.5 eV of the lowest in r²SCAN. HSE06's and rev-vdW-DF2's formation energies haven't been checked against measurements.", "r²SCAN": {"program": "VASP, shifted towards our DFT code", "charge": 0, "energy_eV": 4.46}, "HSE06": {"program": "our DFT code", "charge": 0, "energy_eV": 4.17, "by_charge_with_fermi_level_at_valence_band_top_eV": {"+6": -3.74, "0": 4.17}}, "rev-vdW-DF2": {"program": "VASP, shifted towards our DFT code", "charge": 0, "energy_eV": 4.4}, "agreement": {"on_the_sign": "they agree", "spread_eV": 0.29, "spread_as_percent_of_the_mean_size": 7}}, "explaining_quantities": {"about": "These are for the first supercell, and the charges that came out stable, except those whose energy is only an estimate. Each functional relaxes from the last one's structure, and stops once it's predicted to gain under 8 meV more (16 in r²SCAN, after its first step), so distances may be a few hundredths of an Å off its own minimum, or still the last one's. One k-point can split bonds that should be equal, by as much as 6% for a soft centre in a narrow gap, and so a splitting of that size doesn't show a real distortion. A guest's move off its site may be false too. Orbitals are Kohn–Sham ones at the supercell's one k-point, which misses the band edges, and count from that functional's own valence-band top with no correction for the cell's charge, so they aren't transition levels. The nearest atoms needn't all be bonded.", "host_band_edges_on_r²SCAN's_structure_with_the_mean_potentials_aligned": {"r²SCAN": {"valence_band_top_eV": 0.0, "conduction_band_bottom_eV": 2.99}, "HSE06": {"valence_band_top_eV": -0.43, "conduction_band_bottom_eV": 3.45}}, "host_static_permittivity_in_r²SCAN_principal_values": [30.0, 177.4, 177.4], "r²SCAN": {"moments_and_shares": "within VASP's atomic spheres", "nearest_atoms_of_the_replaced_atom_Å": {"Ti": [1.9], "Zr": [2.2]}, "by_charge": {"+6": {"nearest_atoms_Å": {"O": [1.74, 1.91, 1.92]}, "guest_off_its_site_Å": 2.06, "largest_move_of_a_host_atom_Å": 0.84, "the_cell's_moment_μB": 0, "highest_filled_orbital": {"eV": -0.2, "percent_on_the_guest": 3}, "lowest_empty_orbital": {"eV": 1.44, "percent_on_the_guest": 24}}, "0": {"nearest_atoms_Å": {"Ti": [2.37], "Zr": [2.55], "Pb": [2.9, 2.95]}, "guest_off_its_site_Å": 0.3, "largest_move_of_a_host_atom_Å": 0.51, "the_cell's_moment_μB": 0, "highest_filled_orbital": {"eV": 0.45, "percent_on_the_guest": 32}, "lowest_empty_orbital": {"eV": 3.05, "percent_on_the_guest": 0}}}}, "HSE06": {"moments_and_shares": "Hirshfeld's and Voronoi's, in our DFT code", "nearest_atoms_of_the_replaced_atom_Å": {"Ti": [1.88], "Zr": [2.22]}, "by_charge": {"+6": {"nearest_atoms_Å": {"O": [1.72, 1.91, 1.91]}, "guest_off_its_site_Å": 2.09, "largest_move_of_a_host_atom_Å": 0.84, "the_cell's_moment_μB": 0, "highest_filled_orbital": {"eV": -0.14, "percent_on_the_guest": 6}, "lowest_empty_orbital": {"eV": 2.3, "percent_on_the_guest": 25}}, "0": {"nearest_atoms_Å": {"Ti": [2.39], "Zr": [2.55], "Pb": [2.86, 2.94, 2.96]}, "guest_off_its_site_Å": 0.26, "largest_move_of_a_host_atom_Å": 0.54, "the_cell's_moment_μB": 0, "highest_filled_orbital": {"eV": 0.52, "percent_on_the_guest": 37}, "lowest_empty_orbital": {"eV": 4.01, "percent_on_the_guest": 1}}}}, "DD-RSH-CAM": {"moments_and_shares": "Hirshfeld's and Voronoi's, in our DFT code", "nearest_atoms_of_the_replaced_atom_Å": {"Ti": [1.88], "Zr": [2.23]}, "by_charge": {"+6": {"nearest_atoms_Å": {"O": [1.72, 1.9, 1.91]}, "guest_off_its_site_Å": 2.09, "largest_move_of_a_host_atom_Å": 0.79, "the_cell's_moment_μB": 0, "highest_filled_orbital": {"eV": -0.16, "percent_on_the_guest": 5}, "lowest_empty_orbital": {"eV": 3.0, "percent_on_the_guest": 23}}, "0": {"nearest_atoms_Å": {"Ti": [2.38], "Zr": [2.56], "Pb": [2.83, 2.9]}, "guest_off_its_site_Å": 0.23, "largest_move_of_a_host_atom_Å": 0.54, "the_cell's_moment_μB": 0, "highest_filled_orbital": {"eV": 0.59, "percent_on_the_guest": 38}, "lowest_empty_orbital": {"eV": 4.68, "percent_on_the_guest": 1}}}}}, "structure": {"host": {"relaxed_in": "r²SCAN", "relaxed_by": "our DFT code", "cell": {"a": 5.734, "c": 14.243}, "sites": [["Pb", "3a", 0, 0, 0], ["Pb", "3a", 0, 0, 0.4975], ["Zr", "3a", 0, 0, 0.7297], ["Ti", "3a", 0, 0, 0.2297], ["O", "9b", 0.1667, 0.8333, 0.2936], ["O", "9b", 0.1768, 0.8232, 0.7988]], "starting_structure": "a calculated one from the Materials Project"}, "defect_in_r²SCAN": {"supercell_vectors_Å": [[5.734, -6.621, -4.748], [-2.867, 8.276, -4.748], [5.734, 6.621, 4.748]], "the_16_nearest_atoms_from_the_guest_by_charge_Å": {"+6": [["O", 0.04, 1.44, 0.98], ["O", -1.31, 0.83, -1.13], ["O", 1.39, -0.66, 1.15], ["Pb", -1.85, -1.14, 1.6], ["Pb", 1.94, 1.31, -1.44], ["Zr", 1.71, -2.53, 0.12], ["Ti", 1.59, 0.95, 2.45], ["Ti", -1.55, -0.73, -2.56], ["Zr", -1.48, 2.73, 0.01], ["O", -0.1, -3.04, 0.94], ["O", -2.57, -1.59, -1.18], ["O", 0.09, 0.02, -3.34], ["O", 2.83, -1.5, -1.35], ["O", 0.08, 0.14, 3.49], ["O", 2.89, 1.66, 1.12], ["O", 0.2, 3.33, -1.22]], "0": [["Ti", -1.76, 0.75, -1.39], ["Zr", 1.75, -1.13, 1.47], ["Pb", 1.72, -1.12, -2.05], ["Pb", 1.64, 2.45, 0.23], ["Pb", -1.21, -2.68, 0.34], ["O", -1.79, 2.39, -0.32], ["O", -0.27, 1.55, -2.57], ["O", -3.01, -0.13, -0.29], ["O", -1.5, -0.89, -2.51], ["O", 3.04, -0.42, -0.1], ["Pb", -1.43, 0.56, 2.69], ["O", 1.77, 0.59, 2.49], ["O", 0.16, -2.0, 2.4], ["O", 1.48, -2.78, -0.06], ["O", 0.09, 2.84, 2.24], ["O", -2.6, -1.88, 2.21]]}}}, "notes": {"on all the methods": ["Charges from +6 to −2 were calculated, in a supercell of 60 atoms whose images lie 10.0 Å apart. There, at one mean-value k-point, away from Γ, VASP relaxed 182 defect structures with PBEsol, and then, with r²SCAN, the best at each charge that the defect held. A relaxation stops, often at its first step in the second functional, once it is predicted to gain under 4 meV more in the first or 8 meV in the second (16 after its first step), and that gain is counted. One that runs out of steps may have up to 50 meV left. The size correction (after Kumagai and Oba) uses a static permittivity of 30 to 177 by axis. Of the structures in PBEsol, 76 began from random distortions on the reported site, at charges of +6, +5, +4, +3, +2, +1 and 0, and twelve of these came to no usable end. Where PBEsol left other forms near the best there, the lowest few were relaxed in r²SCAN too. Last, eleven in PBEsol began from the best structure of a nearby charge. That stage found no clearly lower state that is counted. Since the first supercell's size can decide between close structures, one more of them, at a charge of +6, was relaxed in r²SCAN in a larger one too. No clearly lower state came of that. Each of two sites of O had its own search through the charges. The numbers here are for the site O1, on which the defect costs least in r²SCAN, to within 0.1 eV, in mid-gap.", "The levels on the other site are only for information, and are from r²SCAN's energies in the first supercell, counted from HSE06's valence-band top. On O2 it costs 0.15 eV more in mid-gap, and has (+6/0) unsettled at 1.36 eV, though that isn't settled. On O2 the levels aren't settled, since at a charge of +1 and −1 a rearrangement reached the far half of the cell. Started from the same rearrangement, the perfect supercell gains nothing that matters in PBEsol, so the rearrangement is the defect's own, and reaches too far for this cell. So a lower state on another site may have been missed.", "No charge more positive than +6 was calculated, though it may reach one, so a level may be missing, and the formation energy too high.", "At a charge of +6 it has moved so far that it is really an interstitial beside a vacancy.", "An electron that might trap itself beside it wasn't sought.", "Only the nearest neighbours are listed, so longer bonds may be left out.", "An element's sites are numbered in the order in which the structure lists them.", "Every value leaves out spin–orbit coupling, which in r²SCAN narrows the host's gap by 0.03 eV (1%).", "The host was relaxed with its symmetry kept. On a coarser k-mesh that both codes took, VASP's gap with the supercell's PAW files differs from our DFT code's in HSE06 by −0.056 eV (−1.4%), and in DD-RSH-CAM by +0.013 eV (+0.3%). The conduction-band bottom is set by our DFT code's gap, so depths below it from VASP's cells would change by as much against VASP's own.", "DD-RSH-CAM's share of exact exchange comes from the electronic permittivity in r²SCAN, and wasn't made self-consistent. Fitted to the screening in the random-phase approximation on r²SCAN's bands, its inverse range is 1.40 Å⁻¹.", "The search can still miss a lower structure. In 91 settled defects of a random sample, twelve further random starting structures at each charge that they held lowered the least energy at some Fermi level by over 0.1 eV in 11, in r²SCAN's first supercell. The median of those falls was 0.4 eV (17% of the gap), and the largest 1.9 eV. Counting unstable charges too, 27 of 424 states fell by over 0.1 eV. This record's values include no such further random structures.", "To scale any error here, 0.1 eV is 2.6% of this crystal's gap in HSE06. The tests and other runs of ours that the methods' notes cite mostly used earlier builds of the programs."], "on r²SCAN": ["Aligned by the mean electrostatic potential, HSE06's valence-band top lies 0.43 eV below r²SCAN's, and its conduction-band bottom 0.46 eV above r²SCAN's, whose gap is 2.99 eV with the supercell's settings. Unless it is said below, a deep level stays put while those edges move, so its depth changes by that edge's shift.", "With r²SCAN, VASP also relaxed the states that are stable or nearly so in a larger supercell, of 130 atoms whose images lie 12.8 Å apart, and corrected them likewise. That changed their energies by −0.15 eV at +6, −0.17 eV at +5, +0.11 eV at +4, +0.07 eV at +3, +0.22 eV at +2, −0.01 eV at +1, −0.02 eV at +1 with the hole trapped, −0.02 eV at +1 with the hole trapped in another way and −0.11 eV at 0. The results include those changes, while the structures and the relaxation that follows a capture are the first cell's. Any other charge takes the change of the nearest one that was repeated without a trapped carrier. Counting from the valence-band top, the first cell alone gave (+6/+2) at 1.27 eV; (+2/0) at 1.30 eV. A still larger cell might move the formation energy by up to as much again, either way.", "The level (+6/0) takes more than one electron at once (negative U), and there the charge +5 lies 0.23 eV higher, +4 lies 0.34 eV higher, +3 lies 0.45 eV higher, +2 lies 0.30 eV higher and +1 lies 0.29 eV higher.", "At a charge of 0, it has 1 Ti at 2.37 Å and 1 Zr at 2.55 Å, where O had 1 Ti at 1.89 Å and 1 Zr at 2.21 Å, and lies 0.3 Å off the site. At a charge of +6, it has 3 O at 1.74 to 1.92 Å, where O had 1 Ti at 1.89 Å and 1 Zr at 2.21 Å (of which 1 Zr is now 3.05 Å away and 1 Ti is now 3.08 Å away), and lies 2.1 Å off the site, and 2 Pb atoms have moved 0.7 to 0.8 Å off their sites.", "At a charge of +2 it or the atoms near it can rearrange, but the best such structure that was found misses being stable by 0.30 eV where it comes nearest: it has 1 Ti at 2.51 Å, 2 Pb at 2.62 to 2.96 Å, 1 Zr at 2.65 Å and 4 O at 2.92 to 3.02 Å, where O had 1 Ti at 1.89 Å, 1 Zr at 2.21 Å, 1 Pb at 2.48 Å and 4 O at 2.81 to 2.98 Å, and lies 0.9 Å off the site.", "These energies put the crystal 31 meV per atom above its competing phases of other formulas, so it is taken as level with them, which narrows the chemical potentials' range or fixes them.", "At a charge of +6 the defect can capture an electron from the conduction-band bottom, which frees 2.37 eV. The atoms then move, by 3.5 amu^½ Å in mass-weighted distance, and give 0.48 eV to phonons, so the emission peaks at 1.89 eV. Of that relaxation, 0.17 eV is the correction for the cell's size, mostly for the ions' polarisation beyond it. The motion and its forces are only those within the cell. By the forces that set off that motion, the phonons' mean energy is 50 meV, and so the Huang–Rhys factor is 9.5. That makes the band 0.37 eV wide at half its height in the cold, and 0.42 eV at 300 K. The two states' parabolas cross 1.9 eV up, which is the classical barrier to capture without light. Any error in HSE06's gap passes into these energies. This capture is at the level (+6/+5), 1.51 eV above the valence-band top and 2.37 eV below the conduction-band bottom. That isn't among the levels above, since the state at a charge of +5 misses being stable by 0.23 eV where it comes nearest. In that state, with one unpaired electron, it has 3 O at 1.77 to 1.95 Å, where O had 1 Ti at 1.89 Å and 1 Zr at 2.21 Å (of which 1 Zr is now 3.01 Å away and 1 Ti is now 3.04 Å away), and lies 2.0 Å off the site, and one Pb atom has moved 0.9 Å off its site. Stiff modes rule the phonons' mean energy, so the Huang–Rhys factor is a lower bound. The electron is taken from its band's edge, though by this method it first traps itself in this crystal, by 0.39 eV, which would lower the zero-phonon line by as much. In our tests of an earlier version of this method in GaN, emission peaks were 0.15 to 0.9 eV too low, or 4 to 26% of its gap.", "At a charge of +5, +4 and +2 at least one starting structure didn't settle, or moved atoms too far out for this cell, and is left out. At a charge of +6 the correction for the cell's size is 1.5 eV. It takes the charge as a point, and hasn't been tested here at so high a charge, so what rests on that state is less sure than usual.", "O₂ is taken as no richer than at 1000 K and 1 bar, and all else is at 0 K. With the Fermi level less than 0.73 eV above the valence-band top its energy is below zero, so it would form until it had pushed the Fermi level back.", "The size correction reaches 1.5 eV in the first supercell, so the energy at a charge of +6 is less sure. In such a compound of Pb and Ti, HSE06's gap may be too wide as well as too narrow, and the levels' depths err with it. The edges' error also passes into the formation energies of charged states, and of those with a shallow or localised carrier.", "The chemical potentials rest on energies at 0 K in r²SCAN, by our DFT code, of the elements, the host and any competing phases, each relaxed within its symmetry and searched for lower magnetic states in small cells. Those phases were picked from lists of known and predicted crystals by earlier calculations and learned potentials' estimates, so one may have been missed. Unmeasured cells that seem to be only the host with a little of the guest weren't counted.", "The formation energy depends only on the difference between the two chemical potentials, and other pairs may give the same."], "on HSE06": ["Our DFT code then relaxed the perfect cell and nine of the defect's structures in HSE06, on the same lattice. The perfect cell's atoms moved by up to 0.04 Å, which gained 0.07 eV, and the defect's structures were given the same moves beforehand. The valence-band top and the gap of 3.92 eV are HSE06's by our DFT code for the crystal's own cell, whose atoms were relaxed likewise, but on a k-mesh and with its symmetry kept. That widened the gap by 0.04 eV.", "At each structure's end our DFT code searched for a lower electronic state, with the net spin free. The atoms were held in that search, so it can miss a state that is lower only once they have moved. For the states that count it found none more than 0.03 eV lower.", "At a charge of +1 the defect was also relaxed from the structure and spin that it has in DD-RSH-CAM, which gave no clearly lower state that it holds tightly.", "With r²SCAN, VASP also relaxed the states that are stable or nearly so in a larger supercell, of 130 atoms whose images lie 12.8 Å apart, and corrected them likewise. That changed their energies by −0.15 eV at +6, −0.17 eV at +5, +0.11 eV at +4, +0.07 eV at +3, +0.22 eV at +2, −0.01 eV at +1 and −0.11 eV at 0. HSE06 wasn't run in that cell, and its energies at those charges are given the same changes. Any other charge takes the change of the nearest one that was repeated without a trapped carrier. Where its own hole is spread and not trapped, that state takes the change of the one without it.", "As the Fermi level rises through the gap, the defect's charge goes from +6 to 0. (+6/0) lies 1.32 eV above the valence-band top and 2.60 eV below the conduction-band bottom. It takes more than one electron at once (negative U), and there the charge +5 lies 0.26 eV higher, +4 lies 0.48 eV higher, +3 lies 0.62 eV higher, +2 lies 0.58 eV higher and +1 lies 0.48 eV higher. No negative state was found to be stable in the gap.", "Counting from the valence-band top, the study from r²SCAN's energies, in HSE06's gap of 3.88 eV on r²SCAN's structure, has (+6/0) at 1.28 eV.", "At a charge of 0, it has 1 Ti at 2.39 Å, 1 Zr at 2.55 Å and 1 Pb at 2.86 Å, where O had 1 Ti at 1.87 Å, 1 Zr at 2.23 Å and 1 Pb at 2.45 Å, and lies 0.3 Å off the site. At a charge of +6, it has 3 O at 1.72 to 1.91 Å, where O had 1 Ti at 1.87 Å and 1 Zr at 2.23 Å (of which 1 Zr is now 3.07 Å away and 1 Ti is now 3.11 Å away), and lies 2.1 Å off the site, and 2 Pb atoms have moved 0.7 to 0.8 Å off their sites.", "At a charge of +4 it can rearrange, but the best such structure that was found misses being stable by 0.48 eV where it comes nearest: it has 1 O at 1.79 Å, where O had 1 Ti at 1.87 Å and 1 Zr at 2.23 Å (of which 1 Zr is now 2.92 Å away and 1 Ti is now 3.05 Å away), and lies 1.9 Å off the site, and one Pb atom has moved 1.0 Å away from the defect's site.", "The defect's own relaxation in HSE06 gained 0.15 eV at +6, 0.10 eV at +5, 0.15 eV at +4, 0.11 eV at +3, 0.11 eV at +2, 0.09 eV at +1 and 0.07 eV at 0.", "The following capture's numbers are only for information, and aren't settled, since one of its two states isn't counted as stable. At a charge of +6 the defect can capture an electron from the conduction-band bottom, which frees 2.34 eV. The atoms then move, by 4.5 amu^½ Å in mass-weighted distance, and give 0.61 eV to phonons, so the emission peaks at 1.73 eV. Of that relaxation, 0.16 eV is the correction for the cell's size, mostly for the ions' polarisation beyond it. The motion and its forces are only those within the cell. By the forces that set off that motion, the phonons' mean energy is 52 meV, and so the Huang–Rhys factor is 12. That makes the band 0.42 eV wide at half its height in the cold, and 0.48 eV at 300 K. The two states' parabolas cross 1.2 eV up, which is the classical barrier to capture without light. Any error in HSE06's gap passes into these energies. This capture is at the level (+6/+5), 1.58 eV above the valence-band top and 2.34 eV below the conduction-band bottom. That isn't among the levels above, since the state at a charge of +5 misses being stable by 0.26 eV where it comes nearest. In that state, with one unpaired electron and 32% of the atoms' spin on one Se, it has 3 O at 1.74 to 1.93 Å, where O had 1 Ti at 1.87 Å and 1 Zr at 2.23 Å (of which 1 Zr is now 3.03 Å away and 1 Ti is now 3.06 Å away), and lies 2.0 Å off the site, and one Pb atom has moved 1.0 Å off its site.", "At a charge of +5, +4 and +2 at least one starting structure didn't settle, or moved atoms too far out for this cell, and is left out. At a charge of +6 the correction for the cell's size is −0.1 eV. It takes the charge as a point, and hasn't been tested here at so high a charge, so what rests on that state is less sure than usual.", "In such a compound of Pb and Ti, HSE06's gap may be too wide as well as too narrow, and the levels' depths err with it."], "on DD-RSH-CAM": ["Our DFT code then relaxed the perfect cell and nine of the defect's structures in DD-RSH-CAM, on the same lattice. The perfect cell's atoms moved by up to 0.06 Å, which gained 0.17 eV, and the defect's structures were given the same moves beforehand. The valence-band top and the gap of 4.42 eV are DD-RSH-CAM's by our DFT code for the crystal's own cell, whose atoms were relaxed likewise, but on a k-mesh and with its symmetry kept. That widened the gap by 0.05 eV. DD-RSH-CAM's share of exact exchange falls from 100% at short range to 16% at long range, which is the inverse of the crystal's electronic permittivity, and is half way between at 0.3 Å. Where a band edge is made of d levels whose shell isn't full, DD-RSH-CAM's gap can be far too wide: by 1 to 3 eV in the monoxides from MnO to NiO (Liu et al., 2020, J. Phys.: Condens. Matter 32, 015502). In our tests it is 0.7 eV too wide in TiO₂, whose shell is empty, and in LiCoO₂, whose cobalt has no moment, it is 6.5 eV where HSE06 gives 4.2.", "At each structure's end our DFT code searched for a lower electronic state, with the net spin free. The atoms were held in that search, so it can miss a state that is lower only once they have moved. For the states that count it found none more than 0.03 eV lower.", "At a charge of +1 the defect was also relaxed from the structure and spin that it has in HSE06, which gave no clearly lower state that it holds tightly.", "With r²SCAN, VASP also relaxed the states that are stable or nearly so in a larger supercell, of 130 atoms whose images lie 12.8 Å apart, and corrected them likewise. That changed their energies by −0.15 eV at +6, −0.17 eV at +5, +0.11 eV at +4, +0.07 eV at +3, +0.22 eV at +2, −0.01 eV at +1 and −0.11 eV at 0. DD-RSH-CAM wasn't run in that cell, and its energies at those charges are given the same changes. Any other charge takes the change of the nearest one that was repeated without a trapped carrier. Where its own hole is spread and not trapped, that state takes the change of the one without it.", "As the Fermi level rises through the gap, the defect's charge goes from +6 to 0. (+6/0) lies 1.59 eV above the valence-band top and 2.82 eV below the conduction-band bottom. It takes more than one electron at once (negative U), and there the charge +5 lies 0.30 eV higher, +4 lies 0.46 eV higher, +3 lies 0.68 eV higher, +2 lies 0.66 eV higher and +1 lies 0.49 eV higher. No negative state was found to be stable in the gap.", "Counting from the valence-band top, the study from r²SCAN's energies, in HSE06's gap of 3.9 eV, has (+6/0) at 1.28 eV. That puts (+6/0) 2.60 eV below HSE06's conduction-band bottom.", "At a charge of 0, it has 1 Ti at 2.38 Å, 1 Zr at 2.56 Å and 2 Pb at 2.83 to 2.90 Å, where O had 1 Ti at 1.87 Å, 1 Zr at 2.24 Å and 2 Pb at 2.43 to 2.94 Å. At a charge of +6, it has 3 O at 1.72 to 1.91 Å, where O had 1 Ti at 1.87 Å and 1 Zr at 2.24 Å (of which 1 Zr is now 3.07 Å away and 1 Ti is now 3.12 Å away), and lies 2.1 Å off the site, and 3 Pb atoms have moved 0.6 to 0.8 Å off their sites.", "At a charge of +4 it can rearrange, but the best such structure that was found misses being stable by 0.46 eV where it comes nearest: it has 1 O at 1.78 Å, where O had 1 Ti at 1.87 Å and 1 Zr at 2.24 Å (of which 1 Zr is now 2.92 Å away and 1 Ti is now 3.07 Å away), and lies 1.9 Å off the site, and one Pb atom has moved 1.0 Å away from the defect's site.", "The defect's own relaxation in DD-RSH-CAM gained 0.39 eV at +6, 0.25 eV at +5, 0.33 eV at +4, 0.29 eV at +3, 0.29 eV at +2, 0.27 eV at +1 and 0.15 eV at 0.", "The following capture's numbers are only for information, and aren't settled, since one of its two states isn't counted as stable. At a charge of +6 the defect can capture an electron from the conduction-band bottom, which frees 2.52 eV. The atoms then move, by 6.7 amu^½ Å in mass-weighted distance, and give 0.83 eV to phonons, so the emission peaks at 1.69 eV. Of that relaxation, 0.26 eV is the correction for the cell's size, mostly for the ions' polarisation beyond it. The motion and its forces are only those within the cell. By the forces that set off that motion, the phonons' mean energy is 51 meV, and so the Huang–Rhys factor is 16. That makes the band 0.48 eV wide at half its height in the cold, and 0.56 eV at 300 K. The two states' parabolas cross 0.86 eV up, which is the classical barrier to capture without light. Any error in DD-RSH-CAM's gap passes into these energies. This capture is at the level (+6/+5), 1.89 eV above the valence-band top and 2.52 eV below the conduction-band bottom. That isn't among the levels above, since the state at a charge of +5 misses being stable by 0.30 eV where it comes nearest. In that state, with one unpaired electron and 33% of the atoms' spin on one Se, it has 3 O at 1.73 to 1.92 Å, where O had 1 Ti at 1.87 Å and 1 Zr at 2.24 Å (of which 1 Zr is now 3.04 Å away and 1 Ti is now 3.07 Å away), and lies 2.0 Å off the site, and one Pb atom has moved 1.0 Å off its site.", "At a charge of +5, +4 and +2 at least one starting structure didn't settle, or moved atoms too far out for this cell, and is left out. At a charge of +6 the correction for the cell's size is 0.0 eV. It takes the charge as a point, and hasn't been tested here at so high a charge, so what rests on that state is less sure than usual."]}, "run_times": ["HSE06 single point, with a search for lower states, in our DFT code, 2 runs (60 atoms): 232 to 264 s each on 8 vCPUs (AMD EPYC).", "HSE06 relaxation, with a search for lower states, in our DFT code, 10 runs (60 atoms): 218 to 1,388 s each on 8 vCPUs (AMD EPYC, Intel Xeon).", "HSE06 band edges of the host in our DFT code (10 atoms): 26 s on 16 vCPUs (AMD EPYC).", "HSE06 relaxation of the host's own cell in our DFT code (10 atoms): 149 s on 8 vCPUs (Intel Xeon).", "HSE06 band edges of the host in our DFT code (10 atoms): 80 s on 8 vCPUs (Intel Xeon).", "DD-RSH-CAM single point, with a search for lower states, in our DFT code, 2 runs (60 atoms): 562 to 630 s each on 8 vCPUs (AMD EPYC, Intel Xeon).", "DD-RSH-CAM relaxation, with a search for lower states, in our DFT code, 11 runs (60 atoms): 348 to 3,985 s each on 8 vCPUs (AMD EPYC, Intel Xeon).", "DD-RSH-CAM band edges of the host in our DFT code (10 atoms): 46 s on 16 vCPUs (AMD EPYC).", "DD-RSH-CAM relaxation of the host's own cell in our DFT code (10 atoms): 126 s on 8 vCPUs (AMD EPYC).", "DD-RSH-CAM band edges of the host in our DFT code (10 atoms): 94 s on 8 vCPUs (AMD EPYC).", "HSE06 single point of a reference in our DFT code, 2 runs (2 to 3 atoms): 10 to 26 s each on 8 vCPUs (AMD EPYC).", "r²SCAN single point, with a search for lower states, in our DFT code, 3 runs (60 atoms): 42 to 104 s each on 8 vCPUs (AMD EPYC, Intel Xeon).", "r²SCAN single point of a reference in our DFT code, 2 runs (2 to 3 atoms): 4 to 9 s each on 8 vCPUs (AMD EPYC).", "G₀W₀ of the host in our DFT code (10 atoms): 34 s on 16 vCPUs (Intel Xeon).", "G₀W₀ of a doped supercell in our DFT code, 4 runs (60 atoms): 45 to 77 s each on 16 vCPUs (AMD EPYC, Intel Xeon)."]}